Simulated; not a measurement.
{"formula": "Zr2FePtSb2", "space_group": "I-42d", "property": "large polarons", "method": {"name": "r²SCAN, by Fröhlich's model and Feynman's solution of it, from the band masses, the Born charges and the vibrations at Γ", "program": "dft", "known_error": "In our tests on six simple semiconductors and halides, the electrons' coupling lay within 20% of the value that follows from measurements in five (listed by Devreese, arXiv:cond-mat/0004497) and was half of it in CuCl (whose measured phonon we took from memory), and holes, edges of d or f bands and compounds of Pb, Bi or Po weren't tested."}, "notes": ["Spin–orbit coupling is left out. Where an edge is made of the levels of Pt or Sb, other than s levels, it can change that carrier's mass severalfold, and the other values change with the mass.", "Masses are in electron masses, at the polar phonons' energy from each band edge, and α is the Fröhlich coupling. The model leaves out short-range forces, which can trap a carrier whatever its α.", "Here k is in the reciprocal vectors of the cell that is given.", "The remaining notes are on the crystal's structure and ground state.", "The gap in r²SCAN is typically 20 to 30% too narrow, by our tests."], "caution": "Some of these results are doubtful; see the notes after them.", "values": {"electron_frohlich_coupling": null, "electron_polaron_binding_meV": null, "electron_polaron_mass_m_e": null, "hole_frohlich_coupling": 0.51, "hole_polaron_binding_meV": 17, "hole_polaron_mass_m_e": 1.6, "mean_longitudinal_polar_phonon_meV": 32}, "structure": {"cell": {"a": 6.256, "c": 12.384}, "sites": [["Zr", "8d", 0.2398, 0.25, 0.125], ["Fe", "4a", 0, 0, 0], ["Pt", "4b", 0, 0, 0.5], ["Sb", "8d", 0.7682, 0.25, 0.125]], "relaxed_in": "r²SCAN", "starting_structure": "a calculated one from the Open Quantum Materials Database"}, "ground_state": {"method": "r²SCAN", "program": "dft", "energy_above_hull_meV_per_atom": 0, "magnetic_order": "none"}, "notes_on_the_results": {"notes": ["ε∞ is 17.78 and ε₀ is 28.1, and 1/ε∞ − 1/ε₀, as a mean over directions, is 0.0207. The longitudinal polar modes that screen most lie between 22 and 36 meV.", "Electrons, at a point near k = (0, 0, 0.93): the conductivity mass is 1.3, and α uses ⟨√m⟩² = 2.1, over 2 bands. Summed over the polar modes, α is 0.62, and with a mean phonon of 32 meV the length √(ħ/2mω) is 7.5 Å. The polaron is bound by 20.0 meV, and its mass is 1.5. The conductivity mass and the polaron's mass are unsure, since they depend on how the band is interpolated and averaged between the calculated directions. None of these numbers for the electrons counts as a value, since in r²SCAN another valley at Γ, or a flat stretch of the band, lies within 0.05 eV of their edge, and the model leaves that out.", "Holes, at the zone-boundary point k = (0.5, 0.5, 0): the conductivity mass is 1.4, and α uses ⟨√m⟩² = 1.4, over 2 bands. Summed over the polar modes, α is 0.51, and with a mean phonon of 32 meV the length √(ħ/2mω) is 9.2 Å. The polaron is bound by 16.5 meV, and its mass is 1.6. With the band's anisotropy, the coupling adds to the polaron's mass, to first order, as α = 0.62 would in a round band. By direction and band, the masses run from about 0.76 to 3.9 or more, so one mass stands for them only roughly.", "Each band within 0.12 eV of an edge is calculated out to 0.4 Å⁻¹ from it, and interpolated smoothly between the calculated directions. The conductivity mass is from the carriers' mean squared speed in those bands, by Boltzmann's weights. Their kT is set to two fifths of the phonons' energy, so that a parabolic band's current would be carried at that energy.", "For the coupling and the range of masses, a band is taken as a parabola in each direction, which understates α and the polaron's mass where it flattens further out. Where it doesn't reach the phonons' energy, the parabola is fitted where it comes nearest to that, and is rough. In the coupling, a split-off band counts by its Boltzmann factor at 300 K, or is left out if it's over 0.04 eV away and flat in some direction. A polaron's mass is the conductivity mass times the factor that Feynman's whole solution gives for the ellipsoid that best fits its band.", "With so narrow a calculated gap, ε∞ and a light band's mass can be far off, and the polarons' values with them."]}, "run_times": {"this_property": ["r²SCAN DFPT Γ-point phonons, permittivity and Born charges with their ground state (12 atoms, 5×5×5 k-mesh, further k-points of its own for the field's response): 67 s on 16 vCPUs (AMD EPYC).", "r²SCAN single point with band energies, 5 runs (12 atoms, 36 k-points): from 8 s (bands at 3 k-points) to 27 s (bands at 50 k-points) on 4 vCPUs (AMD EPYC), summing to 69 s.", "r²SCAN single point with band energies (12 atoms, 36 k-points, bands at 169 k-points): 1.7 min on 4 vCPUs (Intel Xeon).", "Together these used 29 vCPU-minutes."]}}